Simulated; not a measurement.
{"formula": "Mo8P5", "space_group": "Pm", "property": "phonon-limited electrical resistivity", "method": {"name": "Harmonic phonons and their coupling to the electrons by linear response in r²SCAN, without spin–orbit coupling, and then the Boltzmann equation, whose result our own script scales to the converged plasma energy", "program": "dft", "known_error": "In our tests it gave 0.35 to 1.6 times the measured resistivities of 37 compounds, and typically 0.85 times."}, "notes": ["The mesh of phonons stands for a supercell 11 Å wide. The electrons' smearing of 0.4 eV, with which the phonons were calculated, can hide a weak charge-density wave. For the sums over the Fermi surface, the phonons and their coupling were interpolated onto a much denser mesh.", "The resistivity that is given without an axis is the inverse of the conductivity's mean over directions, the mean free path is a mean too, and the plasma energy a root mean square.", "In our tests on 20 superconductors, λ in r²SCAN was typically 1.5 times the value inferred from experiment."], "caution": "Some of these results are doubtful; see the notes after them.", "values": {"resistivity_300K_microohm_cm": 96, "principal_resistivity_300K_microohm_cm": [47, 190, 230], "directions_of_principal_resistivity": ["along b", "at 7° to a", "at 12° to c"], "resistivity_rise_300K_percent_per_K": 0.37, "resistivity_77K_microohm_cm": 14, "resistivity_of_8nm_wire_along_best_of_three_axes_300K_microohm_cm": 52, "current_weighted_mean_free_path_300K_nm": 2.2, "drude_lifetime_300K_fs": 5.9, "electronic_thermal_conductivity_by_wiedemann_franz_300K_W_per_m_K": 7.6, "plasma_energy_eV": 2.9, "principal_plasma_energy_eV": [1.7, 1.9, 4.4], "directions_of_principal_plasma_energy": ["at 9° to c", "at 10° to a", "along b"], "root_mean_square_fermi_speed_1e6_m_per_s": 0.29, "states_of_both_spins_at_fermi_level_per_eV_per_atom": 0.55, "electron_phonon_coupling_lambda": 0.6, "transport_electron_phonon_coupling": 0.79, "phonon_energy_below_which_half_of_the_transport_coupling_lies_meV": 17, "phonon_energy_below_which_half_of_the_resistivity_at_77K_lies_meV": 13}, "structure": {"cell": {"a": 6.537, "b": 3.204, "c": 9.412, "beta": 109.51}, "sites": [["Mo", "1a", 0, 0, 0], ["Mo", "1a", 0.008, 0, 0.3215], ["Mo", "1a", 0.2142, 0, 0.7545], ["Mo", "1a", 0.4451, 0, 0.5316], ["Mo", "1a", 0.568, 0, 0.0589], ["Mo", "1b", 0.3394, 0.5, 0.2499], ["Mo", "1b", 0.6071, 0.5, 0.8029], ["Mo", "1b", 0.8177, 0.5, 0.5324], ["P", "1a", 0.6337, 0, 0.3262], ["P", "1a", 0.8337, 0, 0.733], ["P", "1b", 0.187, 0.5, 0.5397], ["P", "1b", 0.2727, 0.5, 0.9595], ["P", "1b", 0.8628, 0.5, 0.127]], "relaxed_in": "r²SCAN", "starting_structure": "a measured one from the Crystallography Open Database"}, "ground_state": {"method": "r²SCAN", "program": "dft", "energy_above_hull_meV_per_atom": 31, "magnetic_order": "none"}, "notes_on_the_results": {"notes": ["In μΩ cm, the resistivity is 1207 times the transport coupling, λ_tr, over the square of the plasma energy in eV, times 0.94 for how fully 300 K excites the phonons, and times 0.93 for the rest: the current favours the states that scatter least, and the bands change within kT of the Fermi level. The rise with temperature and the value at 77 K are by Ziman's formula, which at 77 K lay 10 to 80% above the full Boltzmann equation in our tests.", "The mean free path is so short that a real crystal's resistivity would begin to saturate, below the value given. The wire is a square one along b, the best of three directions at right angles, whose walls scatter every electron diffusely. Wires in other directions may differ: in our two tests on cubic metals, they gave up to 7% more in NiAl, and about twice as much in ReO₃.", "The mean free path isn't scaled to the converged plasma energy, and its convergence with the mesh for the Fermi surface wasn't checked. With an eighth of the points on the mesh for the Fermi surface, the resistivity comes out 2% lower, and changes by up to 3% along single directions, and the wire's differs by 3%. The density of states on the mesh for the Fermi surface is 5% below the converged one, so λ is probably about as much too low. The figure that is given for the states at the Fermi level is the converged one, and not the mesh's. The phonons' own mesh wasn't refined. At q = (0, 0, 0.5), q = (0, 0.5, 0.5), q = (0.5, 0, −0.5) and q = (0.5, 0.5, −0.5) in the reciprocal axes of the cell that is given, where a distortion would double the primitive cell, the phonons are merely interpolated, so an instability there could be missed."]}, "run_times": {"this_property": ["r²SCAN single point (13 atoms, 48 k-points): 12 s on 4 vCPUs (Intel Xeon).", "r²SCAN relaxation, 2 runs (13 atoms, 5 steps): 9 s (210 k-points) and 18 s (486 k-points) on 16 vCPUs (AMD EPYC).", "r²SCAN DFPT electron–phonon coupling with its ground state, Boltzmann resistivity and Eliashberg equations (13 atoms, 216 k-points, 8-point q-mesh, 4,096-point fine k- and q-mesh): 80 min on 60 vCPUs (AMD EPYC).", "Together these used 80 vCPU-hours."]}}